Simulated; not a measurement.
{"formula": "SrScAl4", "space_group": "F-43m", "property": "plasma frequency and Fermi velocity", "method": {"name": "r²SCAN", "program": "The DFT code and BoltzTraP2 26.3.1", "known_error": "In our tests on 28 metals, its plasma frequencies missed the measured ones by 13% in the median and were mostly too high, most of all in the magnets Fe and FeSn, at 1.7 and 2.6 times the measured."}, "notes": ["BoltzTraP2 interpolated the bands from 72 irreducible k-points. The sums over the Fermi surface are at 300 K, without spin–orbit coupling. The plasma frequency is Drude's, unscreened. All electrons are taken to have one mean free path λ, which isn't calculated. Correlations that make electrons heavier are left out."], "values": {"plasma_frequency_eV": 4.14, "rms_fermi_velocity_1e5_m_per_s": 5.16, "resistivity_times_mean_free_path_1e-16_ohm_m2": 16.0}, "structure": {"cell": {"a": 7.908}, "sites": [["Sr", "4a", 0, 0, 0], ["Sc", "4c", 0.25, 0.25, 0.25], ["Al", "16e", 0.6243, 0.6243, 0.6243]], "relaxed_in": "r²SCAN", "starting_structure": "a calculated one from the Alexandria database"}, "ground_state": {"method": "r²SCAN", "program": "dft", "energy_above_hull_meV_per_atom": 102, "magnetic_order": "none"}, "notes_on_the_results": {"notes": ["On their own k-mesh, these sums have 0.51 states per eV and atom at the Fermi level."]}, "run_times": {"this_property": ["r²SCAN single point with band energies, 2 runs (6 atoms, 7×7×7 k-mesh): 6 s (bands at 35 k-points) and 8 s (bands at 72 k-points) on 4 vCPUs (Intel Xeon).", "r²SCAN single point with band energies (6 atoms, 7×7×7 k-mesh, bands at 320 k-points): 8 s on 16 vCPUs (AMD EPYC).", "BoltzTraP2, band interpolation and Boltzmann transport, 2 runs (6 atoms, 4 bands): 6 s (35 irreducible k-points) and 6 s (72 irreducible k-points) on 4 vCPUs (AMD EPYC).", "Together these used 3.9 vCPU-minutes."]}}